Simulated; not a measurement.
{"formula": "LuFeO3", "space_group": "Pnma", "property": "relaxed structure and ground state", "method": {"name": "PBEsol", "program": "dft", "in_general": "The crystal is relaxed with density functional theory in a plane-wave PAW code, using PBEsol, a GGA functional, with spin. DFT starts from a learned potential's guess (PET-MAD or PET-OMat) where that lies near the starting structure, and from the starting structure too where the guess goes far. A few collinear magnetic orders are tried wherever a moment survives, and the relaxation keeps the starting symmetry unless such an order lowers it. All this is at 0 K, for perfectly ordered crystals, without zero-point energy, spin–orbit coupling, a Hubbard U or long-range dispersion forces."}, "structure": {"cell": {"a": 5.552, "b": 7.482, "c": 5.132}, "sites": [["Lu", "4c", 0.077, 0.25, 0.4758], ["Fe", "4a", 0, 0, 0], ["O", "4c", 0.4544, 0.25, 0.6236], ["O", "8d", 0.1914, 0.5622, 0.6884]], "relaxed_in": "PBEsol", "starting_structure": "a measured one from the Crystallography Open Database", "before_relaxation": {"space_group": "Pnma", "cell": {"a": 5.547, "b": 7.565, "c": 5.213}, "sites": [["Lu", "4c", 0.0715, 0.25, 0.48], ["Fe", "4a", 0, 0, 0], ["O", "4c", 0.4539, 0.25, 0.6199], ["O", "8d", 0.1929, 0.5621, 0.6893]]}}, "values": {"volume_Å3_per_atom": 10.66, "density_g_per_cm3": 8.69, "formation_energy_eV_per_atom": -2.443, "band_gap_eV": 0.38, "least_direct_gap_eV": 0.38, "magnetic_order": "antiferromagnetic", "net_spin_moment_μB_per_formula_unit": 0.0, "largest_atomic_spin_moment_μB": 3.42}, "measured": ["Measured at an unlisted temperature: a = 5.547 Å, b = 7.565 Å and c = 5.213 Å (Marezio et al., Acta Crystallographica B 26, 2008, 1970; COD 2107090). The relaxed volume is 2.5% smaller. In the measured cell, the relaxed fractional coordinates put every atom within 0.04 Å of its measured place."], "notes_on_the_results": {"notes": ["Relaxed LuFeO₃: space group Pnma, 20 atoms in the primitive cell, 10.66 Å³ per atom, 8.69 g/cm³", "Neighbours: Lu has 8 O at 2.17 to 2.66 Å [1 more O at 3.15 Å]. Fe has 6 O (2 at 1.98, 2 at 1.99 and 2 at 2.02 Å) [FeO₆ octahedron]. O1 has 2 Fe at 1.99 Å and 2 Lu at 2.17 and 2.23 Å. O2 has 2 Fe at 1.98 and 2.02 Å and 3 Lu (1 at 2.21, 1 at 2.41 and 1 at 2.66 Å). The shortest Lu–Fe distance is 3.01 Å, Lu–Lu 3.62 Å and Fe–Fe 3.74 Å.", "Formation energy: −2.443 eV per atom, from hcp Lu (space group P6_3/mmc), hcp Fe (space group P6_3/mmc, antiferromagnetic in PBEsol, unlike the real metal; PBEsol puts this form 37 meV per atom lower than bcc Fe) and O₂ molecules.", "Magnetism: antiferromagnetic, with no net moment. Spins are opposed in all of the Fe–Fe pairs at 3.74 Å and in all at 3.78 Å. The spins form alternating (110) layers, 2.2 Å apart. The pairs that O bridges at over 140° are Fe–O–Fe at 3.78 Å (142°), all opposed. The moments within atomic spheres, whose radii are about 0.4 of each atom's shortest bond and so grow with it, are Fe ±3.42 μB.", "This is the lowest state found from 30 collinear starts. On one structure close to the final one, rougher runs with fewer k-points give the states these energies in meV per Fe, by the share of Fe–Fe pairs that are opposed: this order (all at 3.74 Å and all at 3.78 Å), −181; none at 3.74 Å and all at 3.78 Å, −98; all at 3.74 Å and half at 3.78 Å, −85; all at 3.74 Å and none at 3.78 Å, −35; parallel (2.7 μB on Fe), 0. With each relaxed and with the full k-points, this state lies 92 meV per Fe below parallel spins. The list leaves out further states, from −34 up. In the list, the states at −98, −85, −35 and 0 are metals.", "Band gap (PBEsol): 0.38 eV, direct, at the zone-boundary point k = (0, 0.5, 0.5). Here k is in the reciprocal axes of the conventional cell."]}, "run_times": {"this_calculation": ["PBEsol single point, 20 runs (20 atoms): from 9 s (54 k-points, spin-polarised) to 43 s (96 k-points, spin-polarised, light settings) on 4 vCPUs, summing to 8.6 min.", "PBEsol single point, 20 runs (spin-polarised): from 12 s (40 atoms, 48 k-points, light settings) to 58 s (40 atoms, 240 k-points) on 16 vCPUs (AMD EPYC), summing to 8.2 min.", "PBEsol relaxation, 9 runs (spin-polarised): from 15 s (20 atoms, 96 k-points, 6 steps) to 2.3 min (40 atoms, 96 k-points, 8 steps) on 16 vCPUs (AMD EPYC), summing to 11 min.", "PBEsol single point with band energies, 2 runs (20 atoms, 200 k-points, spin-polarised): 13 s (bands at 44 k-points) and 22 s (bands at 208 k-points) on 16 vCPUs (AMD EPYC).", "Together these used 5.7 vCPU-hours."]}}